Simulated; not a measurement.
{"material": "amorphous HfO₂", "defect": "P in place of Hf", "method": "These results are calculated by density functional theory, in the hybrid HSE06 unless a key names another functional. The film is modelled by 6 periodic cells, with no surface, which were chosen from 12 for a low energy and a wide gap. First the learned potential PET-MAD-S 1.6 quenched them from the melt at about 70 K/ps, with springs to keep hot anions from pairing. r²SCAN then aged each by keeping whichever of over 100 local disturbances lowered it, and r²SCAN+rVV10 relaxed it to zero stress. Plain r²SCAN then relaxed its atoms once more. Each site is a random Hf atom of a cell. The film only relaxes about the defect, and isn't melted or annealed with it, so an impurity that was there during growth may be bonded otherwise. Our plane-wave PAW DFT code relaxed each charge at fixed volume and spin, first in r²SCAN (500 eV) from distorted starts and from the neighbouring charges' structures, and then in HSE06 (450 eV) from the best of those, at Γ. Spin–orbit coupling and zero-point motion are left out. Charged cells have Kumagai and Oba's correction, and vertical levels that of Gake et al., both in our own code, with the film's dielectric constants from perturbation theory in r²SCAN, at Γ in one to three of its cells.", "known_error": "In our tests, mostly on vacancies, H and main-group guests in oxides and nitrides, a site's thermodynamic level in HSE06 moved by 0.05 eV in VASP at the same structures (root mean square), by 0.2 in a cell four times as large, and by 0.2 with 60% more starts, which moved a mean of six sites by 0.1. Most hardly moved, and a few by 1 eV or more. Those starts moved HSE06's vertical levels by 0.4 eV, and formation energies in both HSE06 and r²SCAN by 0.2, apart from two sites in Si₃N₄. Where we compared them, HSE06's gaps of such cells lay from about 1.5 eV under measured ones (SiO₂ and AlN) to about 1 over (Nb₂O₅), so whether a level near an edge is in a real film's gap isn't settled.", "check_against_measurements": "In HSE06, eleven vertical levels in amorphous oxides were 0.9 eV from measured absorption, photoemission and detrapping energies (root mean square), which misses our bar of 0.6, though an absorption also has the attraction that these leave out. The error in a change was 1.2 eV, against 2.1 for predicting none. HSE06's thermodynamic levels in two silicate glasses failed against redox potentials in melts: under 80% of pairs were in order, and changes were worse than predicting none. A melt compensates each charge and these cells don't, and the errors follow the defect's charge, by about 1 eV for each unit.", "definitions": "A level is the Fermi level at which two relaxed charges are equal in energy, whatever barrier lies between them. A vertical level keeps the atoms of its first charge, and has no attraction between electron and hole. Each method's edges are its own highest filled and lowest empty levels of the same cell with nothing added. They can be tail states, and they and the film's own traps can lie on the miscoordinated atoms that a fast quench leaves. U is the level at which a charge gains an electron less that at which it loses one. It is given only at sites where every carrier is on or beside the defect, and the spin on the P changes in both steps with no bond between anions made or broken, so its mean needn't be the difference of the mean levels. A carrier counts as spread if under about half of it lies in a sphere of 15 atoms' volume. So small a cell can't hold a shallow, hydrogen-like state. A state with no unpaired electron is spin-restricted. Each method has its own state of each charge, which is the lowest that it found, except that one with a spread carrier has to be 0.7 eV lower to count, and one with a carrier trapped elsewhere 0.5 eV. Charges that weren't tried can be lower, as the film itself can trap further carriers. A bond is any contact within 0.45 Å of the covalent radii's sum that no third atom bridges at over 80°. Formation energies have the Fermi level at the method's own valence edge, and exchange atoms with black P and hcp Hf. They leave out what the glass itself gained, where undoing the defect shows a gain. If the P held all the change, its formal valence would be the charge plus 4. An atom's spin or share is that in its Voronoi cell.", "charges_tried": ["+1", "0", "−1"], "site": "4 of 6", "place_angstrom": [9.76, 9.43, 1.29], "bonds_of_the_Hf_that_was_there_in_r2scan": "O at 2.05, O at 2.08, O at 2.09, O at 2.11, O at 2.11, O at 2.13, O at 2.38 Å", "the_host_cells_atoms_by_number_of_bonds_in_r2scan": {"Hf": {"5": 1, "6": 12, "7": 23}, "O": {"2": 1, "3": 48, "4": 23}}, "structure_before_relaxing_made_from_the_r2scan_host": {"lattice_angstrom": [[10.731, 0.354, -0.204], [0.352, 11.184, -0.263], [-0.196, -0.263, 11.079]], "positions_angstrom": {"Hf1": [8.15, 4.39, 10.36], "Hf2": [6.52, 8.17, 0.96], "Hf3": [5.05, 9.75, 4.28], "Hf4": [5.68, 4.62, 1.51], "Hf5": [9.13, 2.59, 6.93], "Hf6": [9.93, 0.0, 9.22], "Hf7": [9.82, 0.9, 3.98], "Hf8": [4.0, 7.22, 2.78], "Hf9": [4.37, 0.43, 7.4], "Hf10": [1.1, 4.89, 3.71], "Hf11": [6.21, 9.71, 9.57], "Hf12": [2.88, 9.16, 7.96], "Hf13": [6.88, 1.65, 9.15], "Hf14": [8.8, 4.62, 2.67], "Hf15": [0.75, 5.02, 8.54], "Hf16": [2.84, 2.95, 1.49], "Hf17": [4.22, 3.53, 9.6], "Hf18": [8.93, 1.56, 1.19], "Hf19": [5.09, 0.73, 1.25], "Hf20": [7.72, 10.66, 6.11], "Hf21": [0.79, 6.07, 0.69], "Hf22": [3.02, 6.62, 5.92], "Hf23": [1.5, 8.84, 3.81], "Hf24": [3.48, 6.77, 10.52], "Hf25": [1.32, 0.41, 6.57], "Hf26": [8.81, 7.66, 9.38], "Hf27": [3.44, 3.35, 5.3], "Hf28": [8.58, 8.11, 4.08], "Hf29": [6.67, 1.88, 3.67], "Hf30": [6.2, 4.93, 4.94], "Hf31": [9.03, 5.56, 6.01], "Hf32": [1.25, 0.03, 1.23], "Hf33": [10.7, 8.42, 6.75], "Hf34": [1.67, 1.64, 9.66], "Hf35": [5.88, 6.75, 8.15], "O36": [5.63, 9.95, 0.49], "O37": [5.1, 6.67, 1.01], "O38": [7.47, 6.11, 9.5], "O39": [10.81, 1.42, 2.28], "O40": [2.19, 3.48, 8.79], "O41": [7.95, 0.95, 5.09], "O42": [9.07, 11.05, 2.36], "O43": [10.54, 1.93, 5.62], "O44": [8.76, 2.49, 3.21], "O45": [7.03, 6.04, 6.59], "O46": [2.13, 6.72, 3.82], "O47": [0.91, 9.97, 7.49], "O48": [4.83, 2.74, 2.04], "O49": [7.5, 5.55, 1.09], "O50": [7.88, 6.13, 4.14], "O51": [3.53, 10.28, 5.97], "O52": [2.49, 0.38, 8.3], "O53": [5.38, 7.78, 9.98], "O54": [5.5, 0.1, 5.78], "O55": [1.67, 4.58, 1.75], "O56": [1.22, 2.21, 0.44], "O57": [6.34, -0.13, 8.14], "O58": [2.55, 7.16, 1.2], "O59": [5.06, 2.26, 8.2], "O60": [8.18, 8.28, 2.1], "O61": [4.12, 7.58, 7.42], "O62": [6.98, 1.55, 1.65], "O63": [10.22, 4.3, 7.11], "O64": [2.44, 3.2, 3.6], "O65": [2.91, 1.73, 6.24], "O66": [9.73, 9.28, 8.5], "O67": [1.78, 5.71, 10.11], "O68": [10.23, 11.03, 0.0], "O69": [3.05, 0.75, 1.72], "O70": [9.72, 6.76, 7.74], "O71": [7.91, 3.78, 5.74], "O72": [10.1, 5.19, 10.02], "O73": [3.5, 1.85, 10.62], "O74": [8.49, 0.78, 7.7], "O75": [9.36, 9.54, 5.64], "O76": [4.84, 5.41, 3.28], "O77": [4.58, 10.01, 8.48], "O78": [1.73, 8.3, 5.84], "O79": [1.09, 10.66, 4.57], "O80": [3.34, 9.27, 3.18], "O81": [6.86, 3.97, 3.11], "O82": [3.91, 4.5, 0.41], "O83": [5.89, 0.49, 10.49], "O84": [5.64, 8.46, 2.71], "O85": [1.08, 9.51, 1.84], "O86": [5.39, 2.95, 4.89], "O87": [10.1, 4.61, 4.29], "O88": [6.19, 3.38, 10.49], "O89": [7.15, 8.39, 8.21], "O90": [10.33, 7.99, -0.09], "O91": [2.65, 8.36, 9.71], "O92": [4.42, 7.64, 4.81], "O93": [6.98, 9.12, 4.89], "O94": [10.78, 1.75, 8.21], "O95": [1.06, -0.29, 10.27], "O96": [4.49, 5.06, 6.08], "O97": [8.91, 12.51, 9.95], "O98": [8.02, 9.16, -0.31], "O99": [4.52, 5.47, 9.13], "O100": [-0.42, 8.39, 3.39], "O101": [1.52, 6.6, 7.56], "O102": [5.43, 0.21, 3.24], "O103": [2.0, 4.79, 5.6], "O104": [8.94, 3.34, 11.97], "O105": [10.29, 6.02, 2.15], "O106": [8.04, 3.32, 8.59], "O107": [10.03, 7.14, 5.25], "P108": [9.76, 9.43, 1.29]}}, "gap_in_hse06_ev": 5.55, "gap_in_r2scan_ev": 4.42, "levels": [{"charges": "+1/0", "above_valence_edge_in_hse06_ev": 4.76, "below_conduction_edge_in_hse06_ev": 0.79, "above_valence_edge_in_r2scan_ev": 3.82}, {"charges": "0/−1", "above_valence_edge_in_hse06_ev": 2.8, "below_conduction_edge_in_hse06_ev": 2.75, "above_valence_edge_in_r2scan_ev": 2.16}, {"charges": "+1/−1", "above_valence_edge_in_hse06_ev": 3.78, "below_conduction_edge_in_hse06_ev": 1.77, "above_valence_edge_in_r2scan_ev": 2.99}], "vertical_levels": [{"from_charge": "0", "to_charge": "+1", "above_valence_edge_in_hse06_ev": 1.32, "below_conduction_edge_in_hse06_ev": 4.23}, {"from_charge": "0", "to_charge": "−1", "above_valence_edge_in_hse06_ev": 4.69, "below_conduction_edge_in_hse06_ev": 0.86}, {"from_charge": "−1", "to_charge": "0", "above_valence_edge_in_hse06_ev": 1.27, "below_conduction_edge_in_hse06_ev": 4.28}], "u_by_charge_in_hse06_ev": {"0": -1.95}, "states_in_hse06": [{"charge": "+1", "unpaired_electrons": 0, "lowest_of_the_charges_tried_at_fermi_levels": "below 3.78 eV", "formation_energy_in_r2scan_ev": 3.97, "correction_included_in_hse06_ev": -0.16, "bonds_of_the_added_P": "O at 1.59, O at 1.59, O at 1.62, O at 1.70, O at 1.74 Å", "other_minima": [{"uncorrected_energy_over_this_in_hse06_ev": 0.31, "unpaired_electrons": 0}], "unpaired_electrons_tried_in_either_method": [0], "starts": {"HSE06": 2, "r²SCAN": 9}, "largest_force_ev_per_angstrom": 0.023, "relaxed_positions_of_atoms_that_moved_over_0.15_angstrom": {"Hf15": [0.71, 5.15, 8.62], "Hf21": [0.76, 6.31, 0.87], "Hf28": [8.62, 8.08, 3.93], "Hf32": [1.3, 0.25, 1.24], "O41": [7.89, 0.73, 4.91], "O42": [9.36, 10.66, 2.25], "O44": [8.69, 2.36, 3.17], "O55": [1.73, 4.75, 1.76], "O58": [2.57, 7.31, 1.23], "O60": [8.03, 8.07, 2.12], "O62": [7.01, 1.3, 1.7], "O67": [1.66, 5.82, 10.24], "O68": [10.3, 10.82, 0.17], "O72": [9.89, 5.74, 10.16], "O84": [5.51, 8.58, 2.65], "O85": [1.16, 9.66, 1.92], "O90": [10.3, 8.43, 0.44], "O97": [8.91, 12.23, 9.95], "O98": [7.88, 9.07, -0.42], "O100": [-0.31, 8.34, 3.05], "O106": [8.18, 3.25, 8.74], "P108": [10.36, 9.68, 1.43]}}, {"charge": "0", "unpaired_electrons": 1, "carriers": "on or beside the defect", "formation_energy_in_r2scan_ev": 7.79, "bonds_of_the_added_P": "O at 1.58, O at 1.61, O at 1.72, O at 1.83 Å", "atoms_with_most_spin": [{"atom": "P108", "spin": 0.51}, {"atom": "O60", "spin": 0.13, "from_the_added_atom_angstrom": 1.8, "bonds": "P at 1.83, Hf at 2.07, Hf at 2.10 Å"}, {"atom": "O85", "spin": 0.11, "from_the_added_atom_angstrom": 1.7, "bonds": "P at 1.72, Hf at 2.13, Hf at 2.15 Å"}], "unpaired_electrons_tried_in_either_method": [1], "starts": {"HSE06": 1, "r²SCAN": 17}, "largest_force_ev_per_angstrom": 0.05, "relaxed_positions_of_atoms_that_moved_over_0.15_angstrom": {"Hf25": [1.45, 0.28, 6.45], "O41": [7.92, 0.82, 5.01], "O42": [9.32, 10.79, 2.44], "O43": [10.56, 1.82, 5.75], "O52": [2.43, 0.55, 8.22], "O60": [8.33, 8.54, 2.11], "O62": [7.05, 1.29, 1.75], "O68": [10.37, 11.21, -0.03], "O83": [5.73, 0.52, 10.53], "O85": [0.84, 9.47, 1.91], "O89": [7.05, 8.48, 8.11], "O90": [10.3, 7.88, -0.21], "O94": [10.57, 1.9, 8.5], "O97": [8.74, 12.42, 9.98], "O98": [7.88, 9.17, -0.43], "P108": [9.9, 9.43, 1.88]}}, {"charge": "−1", "unpaired_electrons": 0, "carriers": "on or beside the defect", "lowest_of_the_charges_tried_at_fermi_levels": "above 3.78 eV", "formation_energy_in_r2scan_ev": 9.95, "correction_included_in_hse06_ev": 0.32, "bonds_of_the_added_P": "O at 1.63, O at 1.68, O at 1.68 Å", "unpaired_electrons_tried_in_either_method": [0, 2], "starts": {"HSE06": 2, "r²SCAN": 19}, "largest_force_ev_per_angstrom": 0.009, "relaxed_positions_of_atoms_that_moved_over_0.15_angstrom": {"Hf26": [8.76, 7.8, 9.36], "O41": [7.91, 0.8, 4.98], "O42": [9.37, 10.82, 2.39], "O52": [2.47, 0.68, 8.25], "O60": [8.07, 8.18, 2.2], "O62": [7.04, 1.3, 1.72], "O65": [2.95, 1.67, 6.08], "O66": [9.63, 9.39, 8.39], "O68": [10.42, 11.2, -0.01], "O72": [10.17, 4.96, 10.04], "O77": [4.41, 10.07, 8.52], "O85": [1.0, 9.62, 1.98], "O89": [7.01, 8.45, 8.09], "O90": [10.46, 7.82, -0.54], "O94": [10.63, 1.82, 8.39], "O97": [8.79, 12.41, 9.97], "O98": [7.86, 9.14, -0.43], "P108": [10.11, 9.54, 1.7]}}]}